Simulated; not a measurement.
{"formula": "Tb6OsI10", "space_group": "P-1", "property": "lattice thermal conductivity", "of": {"temperature_K": 300}, "method": {"name": "the phonons' Boltzmann equation with three-phonon, four-phonon and isotope scattering but none by electrons or spins, and wave-like tunnelling between branches, on forces from r²SCAN+rVV10", "program": "Our DFT code, phono3py 4.13 and FourPhonon 1.3, with our own scripts for the force constants", "known_error": "In our test of r²SCAN near 300 K on 44 crystals that are bonded in three dimensions, it lay typically 13% above single crystals' measured values and 50% above polycrystals', and one in ten was off by a factor of 2. None of those was a metal or a magnet, or held hydrogen."}, "notes": ["The crystal is taken as perfectly ordered, and any mixing of its elements on one kind of site, as in a solid solution, would usually lower the conductivity, and greatly if their masses differ widely.", "The conductivity is a mean over directions, for the perfect lattice as it is at 0 K, whether or not that survives to this temperature.", "The force constants were fitted to the forces in 134 randomly displaced supercells, without the long-range forces of Born charges, which need a gap.", "The forces are those of the ferromagnetic state that was calculated, at 0 K. Heat that the spins carry is left out, and so is their scattering of phonons. That scattering would lower the lattice's part, above all where the spins are disordered.", "The strongest bonds set the cubic forces' share, which says little of a loosely held atom.", "The carriers' medians are weighted by the heat that each mode carries, and that of the free path needn't be the product of the other two. These medians follow whichever modes still carry the heat, so more scattering can raise them.", "Branches are counted from the lowest at each wavevector.", "The phonons' mesh has 441 wavevectors, and a listed mode's share of the heat is that of all its equivalent wavevectors together. The modes nearest Γ also stand for the longer waves that the mesh misses, so their shares, and those of the lowest frequencies, depend on the mesh.", "Tunnelling between branches is in the conductivity, and is left out of the shares of the heat and of the medians.", "The 4f levels of Tb, which scatter phonons and hold heat in a real crystal, are left out.", "An element's sites are numbered in the order in which the structure lists them.", "The heat capacity and the diffusivity too are the vibrations' alone.", "The supercells' electrons are smeared by 0.2 eV, which weakens any anomaly that comes from the Fermi surface.", "Wavevectors q are in the reciprocal axes of the conventional cell.", "Our tests of these vibrations against measurement had no crystal with a partly filled 4f shell in the core.", "The values leave out spin–orbit coupling.", "The remaining notes are on the crystal's structure and ground state.", "Tb is calculated as trivalent, with its 4f electrons held in the core, so their moment and levels are left out. Its PAW file is pslibrary's, regenerated with an added f projector that was set by agreement with VASP.", "The ground state leaves out spin–orbit coupling, which may narrow or close its gap.", "r²SCAN+rVV10 can choose the wrong magnetic order, or give one to a crystal that really has none."], "caution": "The crystal's structure or ground state is in some doubt; see the notes after the results.", "structure": {"cell": {"a": 7.635, "b": 9.559, "c": 9.576, "alpha": 107.63, "beta": 97.19, "gamma": 105.31}, "sites": [["Tb", "2i", 0.0292, 0.7147, 0.9153], ["Tb", "2i", 0.1136, 0.039, 0.7586], ["Tb", "2i", 0.3625, 0.1312, 0.1721], ["Os", "1a", 0, 0, 0], ["I", "2i", 0.0885, 0.3709, 0.8149], ["I", "2i", 0.2028, 0.7302, 0.6403], ["I", "2i", 0.2695, 0.09, 0.4654], ["I", "2i", 0.3633, 0.4623, 0.2771], ["I", "2i", 0.4525, 0.8112, 0.094]], "relaxed_in": "r²SCAN+rVV10", "starting_structure": "a calculated one from the Materials Project"}, "values": {"conductivity_W_per_m_K": 0.72, "conductivity_by_axis_W_per_m_K": {"a": 0.88, "b": 0.7, "c": 0.68}, "principal_conductivities_W_per_m_K": [0.53, 0.73, 0.89], "isotopically_pure_conductivity_W_per_m_K": 0.72, "conductivity_in_100_nm_grains_W_per_m_K": 0.52, "conductivity_by_axis_within_one_100_nm_grain_W_per_m_K": {"a": 0.65, "b": 0.52, "c": 0.49}, "frequency_below_which_heat_is_carried_in_100_nm_grains_cm-1": {"50%": 23, "90%": 69}, "percent_of_heat_by_the_lowest_three_branches_in_100_nm_grains": 74, "lattice_thermal_diffusivity_mm2_per_s": 0.65, "isochoric_heat_capacity_MJ_per_m3_K": 1.1, "heat_carriers": {"median_free_path_nm": 29, "median_speed_km_per_s": 1.3, "median_lifetime_ps": 21, "percent_of_heat_capacity_that_carries_half_the_heat": 0.69}, "frequency_below_which_heat_is_carried_cm-1": {"50%": 19, "90%": 55}, "percent_of_heat_by_frequency_cm-1": {"0 to 10": 13, "10 to 20": 38, "20 to 30": 26, "30 to 40": 8, "40 to 50": 3, "50 to 60": 3, "60 to 70": 1, "70 to 80": 0, "80 to 90": 1, "90 to 100": 1, "over 100": 4}, "percent_of_heat_by_branch": {"1": 30, "2": 27, "3": 24, "4": 2, "5": 1, "6": 1, "7 to 51": 14}, "modes_that_carry_the_most_heat": [{"branch": 3, "at": "q = (0, 0, 1/7)", "equivalent_wavevectors": 2, "frequency_cm-1": 14, "speed_km_per_s": 2.6, "lifetime_ps": 37, "percent_of_heat": 2.1}, {"branch": 2, "at": "q = (1/9, 0, 0)", "equivalent_wavevectors": 2, "frequency_cm-1": 7, "speed_km_per_s": 1.4, "lifetime_ps": 130, "percent_of_heat": 2.0}, {"branch": 3, "at": "q = (1/9, 0, 0)", "equivalent_wavevectors": 2, "frequency_cm-1": 13, "speed_km_per_s": 2.5, "lifetime_ps": 40, "percent_of_heat": 2.0}, {"branch": 3, "at": "q = (0, 1/7, 0)", "equivalent_wavevectors": 2, "frequency_cm-1": 14, "speed_km_per_s": 2.6, "lifetime_ps": 33, "percent_of_heat": 1.8}, {"branch": 3, "at": "q = (0, 1/7, −1/7)", "equivalent_wavevectors": 2, "frequency_cm-1": 17, "speed_km_per_s": 2.6, "lifetime_ps": 32, "percent_of_heat": 1.8}, {"branch": 1, "at": "q = (0, 1/7, 0)", "equivalent_wavevectors": 2, "frequency_cm-1": 7, "speed_km_per_s": 1.3, "lifetime_ps": 120, "percent_of_heat": 1.7}, {"branch": 1, "at": "q = (0, 0, 1/7)", "equivalent_wavevectors": 2, "frequency_cm-1": 7, "speed_km_per_s": 1.3, "lifetime_ps": 120, "percent_of_heat": 1.7}, {"branch": 3, "at": "q = (1/9, −1/7, 0)", "equivalent_wavevectors": 2, "frequency_cm-1": 16, "speed_km_per_s": 2.5, "lifetime_ps": 30, "percent_of_heat": 1.6}], "heat_capacity_weighted_anharmonic_linewidth_percent_of_frequency": 2.0, "cubic_forces_at_classical_thermal_displacements_percent_of_harmonic": 18, "four_phonon_percent_of_heat_carrying_phonons_scattering": 8, "tunnelling_percent_of_conductivity": 9}, "ground_state": {"method": "r²SCAN+rVV10", "program": "our DFT code", "energy_above_hull_meV_per_atom": 0, "magnetic_order_without_4f_moments": "ferromagnetic", "kind_of_order_is_decided_in_this_method": false}, "notes_on_the_results": {"notes": ["The direction of the lowest principal value lies 34° from the normal to a and c.", "In r²SCAN+rVV10 the crystal has no gap, or one of under 0.1 eV. Heat that electrons carry, which is most of a good metal's, is left out, and so is their scattering of phonons. In our test, InAs, InSb and black phosphorus, whose calculated gaps are under 0.1 eV, came within 13% of their measured conductivities. Cu, TiC and θ-TaN came within 15% of the lattice's part in published calculations that have that scattering, but W was 4 times as high. Al was about 2 to 3.5 times as high as published even without it. TiN, HfN, TaC and NbC, which were checked for their high values, were 4 to 9 times as high as published lattice parts.", "The conductivity would be 9% higher without four-phonon scattering, and unchanged in the relaxation-time approximation.", "Our own correction for the longest sound waves, which phono3py's mesh samples poorly, gives 14% of the conductivity.", "The grains' walls are taken to scatter every phonon. The conductivity in grains includes 0.07 W/(m K) of tunnelling, which was calculated again with the walls' scattering added to the modes' widths. The values by axis within one grain include tunnelling.", "Tunnelling isn't calculated again for the mean values without four-phonon scattering and with one isotope of each element, but is held at 0.07 W/(m K).", "By the fitted force constants, the lowest optical mode at Γ is 35 cm⁻¹, with 99% of its kinetic energy on I (46% on I1 and 29% on I4); and the lowest mode of the waves that double the cell, at q = (0, 0, 1/2), is 19 cm⁻¹, with 47% of its kinetic energy on I (13% on I1 and 12% on I5) and 44% on Tb (16% on Tb1 and 15% on Tb3). Under 40 cm⁻¹ the fit can be off by tens of cm⁻¹, and can hide a weak instability. A mode can be low because its atoms are heavy, so these shares needn't show which atom is held most loosely.", "A separate calculation of its harmonic spectrum, by frozen waves, found no imaginary mode at its own wavevectors.", "The remaining notes are on the crystal's structure and ground state.", "The magnetic order is undecided, since a rougher run with opposed spins, which are slight within the atomic spheres, ended near or below parallel spins and wasn't followed up.", "A further run in VASP shows that spin–orbit coupling may open, close or invert a gap in the ground state.", "In r²SCAN+rVV10, a gap as narrow as this crystal's is often half the real one, or less."]}, "run_times": {"this_property": ["Drawing of randomly displaced supercells: 2 s on 4 vCPUs (AMD EPYC).", "Our DFT code, r²SCAN+rVV10 single point, 146 runs (spin-polarised): from 75 s (51 atoms, 12 k-points) to 23 min (68 atoms, 18 k-points) on 16 vCPUs, summing to 10 h.", "phono3py and FourPhonon, phonon Boltzmann transport with three-phonon scattering and randomly sampled four-phonon processes, after a fit of force constants to given forces (17 atoms, 441 three-phonon q-points): 13 min on 16 vCPUs (AMD EPYC).", "Together these used 168 vCPU-hours."]}}